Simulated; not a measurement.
{"material": "amorphous Ga₀.₈Tm₀.₂O₁.₅ on GaN", "family": "amorphous insulators on GaN and silicon carbide", "design": {"channel": "GaN", "host": "Ga", "guest": "Tm", "share": 0.2, "nitrogen": 0}, "what": "one periodic stack of amorphous Ga₀.₈Tm₀.₂O₁.₅ and GaN(0001), with two interfaces", "formula": "Ga160Tm10H18N120O84", "method": "Quenched from the melt with the learned potential PET-MAD, and partly relaxed in r²SCAN (our DFT code) with the channel's inner planes held. The barriers use this stack's line-up, HSE06 edges for the channel, and dielectric-dependent PBE0 edges for the vibrating glass. The channel is two mirrored halves, whose backs are capped with hydrogen and face each other across a gap.", "check_against_measurements": {"summary": "Barriers for holes were compared with 18 photoemission values from three groups, mostly of simple oxides on GaN. A change of insulator within one group's values was 0.63 eV off, against 1.03 eV for predicting no change, but among the metal oxides alone it was hardly better than predicting no change. Barriers for electrons failed the same check (1.6 eV off, no better than no change), and oxynitrides, the interface's own dipole and the other properties are unchecked.", "properties": {"barrier for holes": {"bar": "missed, with an error in a change of 0.63 eV, where 0.5 was allowed and predicting no change gives 1.03", "least_change_taken_as_resolved": "0.65 eV"}}, "failed": {"barrier for electrons": "an error in a change of 1.63 eV, against a bar of 0.50 and 1.60 for predicting no change"}}, "known_limit": "Against 12 measured cases on GaN and SiC, ten of this method's conduction edges were within about 0.8 eV, as often high as low. MgO's was about 3 eV too low, and that of an oxide of Al and Ti 1.5 eV too high. So a change in the barrier for electrons between insulators was no better than predicting none. Where our DFT code holds a lanthanide's 4f shell in the core, it uses pslibrary's PAW files with an added f projector. That projector was set by agreement with VASP, so a repeat in VASP isn't wholly independent.", "caveats": ["The learned potential treated Tm as Lu. DFT has Tm with its 4f shell in the core, so the edges leave out any 4f levels.", "By our own rule, a cell is partly crystallised if its cations' strongest Bragg peak is over half a perfect crystal's. Glassy ones have 0.15 to 0.4 of it, and some lie between.", "The hybrid's gaps of these glasses can miss those of real films by about 2 eV either way. Silica's is 9.9 eV against a measured 8.9 (Afanas'ev and Stesmans, 2000), and MgO's barriers on GaN are 2.3 eV for holes and 0.1 for electrons, against a measured 1.2 and 2.8 (Supardan and colleagues, 2019)."], "against_photoemission": "This very pair wasn't compared. In the check's Ga₂O₃ on GaN, the insulator's conduction edge over the channel's valence edge is 0.38 eV below one group's measured value, and the barrier for holes is within 0.1 eV of one group's measured value. This design may miss by another amount.", "quench_ps": 14.1, "partly_crystallised": false, "strongest_bragg_peak_of_the_cations": 0.177, "barriers_ev": {"electrons": 1.361, "holes": 0.384}, "r2scan_gap_at_one_k_point_ev": 1.737, "largest_force_left_ev_angstrom": 0.091, "structure_from_learned_potential": {"lattice_angstrom": [[9.567, 5.524, 0.0], [-9.567, 5.524, 0.0], [0.0, 0.0, 46.496]], "sites_fractional": [["Ga", 0.0011, 0.4943, 0.6047], ["Ga", 0.1664, 0.8276, 0.6028], ["Ga", 0.9956, 0.9936, 0.6004], ["Ga", 0.1626, 0.3269, 0.6037], ["Ga", 0.3328, 0.6633, 0.6015], ["Ga", 0.3285, 0.1594, 0.6032], ["Ga", 0.499, 0.4963, 0.6028], ["Ga", 0.6638, 0.8308, 0.602], ["Ga", 0.4978, 0.9999, 0.6035], ["Ga", 0.6664, 0.3304, 0.6035], ["Ga", 0.8318, 0.6637, 0.6028], ["Ga", 0.8359, 0.1669, 0.6045], ["N", 0.1646, 0.6609, 0.5895], ["N", 0.33, 0.9956, 0.5891], ["N", 0.1644, 0.1623, 0.5892], ["N", 0.331, 0.494, 0.5899], ["N", 0.4984, 0.833, 0.5895], ["N", 0.4964, 0.3278, 0.5903], ["N", 0.665, 0.6636, 0.5888], ["N", 0.8299, 0.9981, 0.5893], ["N", 0.6672, 0.1646, 0.59], ["N", 0.8359, 0.4982, 0.5905], ["N", 0.9998, 0.8274, 0.5894], ["N", 0.0005, 0.3315, 0.5894], ["Ga", 0.1657, 0.6655, 0.5474], ["Ga", 0.3331, 0.9996, 0.5474], ["Ga", 0.167, 0.1668, 0.5473], ["Ga", 0.3329, 0.4987, 0.5475], ["Ga", 0.4999, 0.8339, 0.5473], ["Ga", 0.4996, 0.3325, 0.5478], ["Ga", 0.6666, 0.6663, 0.5471], ["Ga", 0.8325, 0.0005, 0.5473], ["Ga", 0.6671, 0.1665, 0.5479], ["Ga", 0.8342, 0.4997, 0.548], ["Ga", 0.0002, 0.8321, 0.5472], ["Ga", 0.0, 0.3333, 0.5477], ["N", 0.0, 0.5, 0.5338], ["N", 0.1667, 0.8333, 0.5338], ["N", 0.0, 0.0, 0.5338], ["N", 0.1667, 0.3333, 0.5338], ["N", 0.3333, 0.6667, 0.5338], ["N", 0.3333, 0.1667, 0.5338], ["N", 0.5, 0.5, 0.5338], ["N", 0.6667, 0.8333, 0.5338], ["N", 0.5, 0.0, 0.5338], ["N", 0.6667, 0.3333, 0.5338], ["N", 0.8333, 0.6667, 0.5338], ["N", 0.8333, 0.1667, 0.5338], ["Ga", 0.0, 0.5, 0.4917], ["Ga", 0.1667, 0.8333, 0.4917], ["Ga", 0.0, 0.0, 0.4917], ["Ga", 0.1667, 0.3333, 0.4917], ["Ga", 0.3333, 0.6667, 0.4917], ["Ga", 0.3333, 0.1667, 0.4917], ["Ga", 0.5, 0.5, 0.4917], ["Ga", 0.6667, 0.8333, 0.4917], ["Ga", 0.5, 0.0, 0.4917], ["Ga", 0.6667, 0.3333, 0.4917], ["Ga", 0.8333, 0.6667, 0.4917], ["Ga", 0.8333, 0.1667, 0.4917], ["N", 0.1667, 0.6667, 0.478], ["N", 0.3333, 1.0, 0.478], ["N", 0.1667, 0.1667, 0.478], ["N", 0.3333, 0.5, 0.478], ["N", 0.5, 0.8333, 0.478], ["N", 0.5, 0.3333, 0.478], ["N", 0.6667, 0.6667, 0.478], ["N", 0.8333, 1.0, 0.478], ["N", 0.6667, 0.1667, 0.478], ["N", 0.8333, 0.5, 0.478], ["N", 0.0, 0.8333, 0.478], ["N", 1.0, 0.3333, 0.478], ["Ga", 0.1667, 0.6667, 0.4359], ["Ga", 0.3333, 1.0, 0.4359], ["Ga", 0.1667, 0.1667, 0.4359], ["Ga", 0.3333, 0.5, 0.4359], ["Ga", 0.5, 0.8333, 0.4359], ["Ga", 0.5, 0.3333, 0.4359], ["Ga", 0.6667, 0.6667, 0.4359], ["Ga", 0.8333, 1.0, 0.4359], ["Ga", 0.6667, 0.1667, 0.4359], ["Ga", 0.8333, 0.5, 0.4359], ["Ga", 0.0, 0.8333, 0.4359], ["Ga", 1.0, 0.3333, 0.4359], ["N", 0.0, 0.5, 0.4221], ["N", 0.1667, 0.8333, 0.4221], ["N", 0.0, 0.0, 0.4221], ["N", 0.1667, 0.3333, 0.4221], ["N", 0.3333, 0.6667, 0.4221], ["N", 0.3333, 0.1667, 0.4221], ["N", 0.5, 0.5, 0.4221], ["N", 0.6667, 0.8333, 0.4221], ["N", 0.5, 0.0, 0.4221], ["N", 0.6667, 0.3333, 0.4221], ["N", 0.8333, 0.6667, 0.4221], ["N", 0.8333, 0.1667, 0.4221], ["Ga", 0.0, 0.5, 0.38], ["Ga", 0.1667, 0.8333, 0.38], ["Ga", 0.0, 0.0, 0.38], ["Ga", 0.1667, 0.3333, 0.38], ["Ga", 0.3333, 0.6667, 0.38], ["Ga", 0.3333, 0.1667, 0.38], ["Ga", 0.5, 0.5, 0.38], ["Ga", 0.6667, 0.8333, 0.38], ["Ga", 0.5, 0.0, 0.38], ["Ga", 0.6667, 0.3333, 0.38], ["Ga", 0.8333, 0.6667, 0.38], ["Ga", 0.8333, 0.1667, 0.38], ["N", 0.1667, 0.6667, 0.3662], ["N", 0.3333, 1.0, 0.3662], ["N", 0.1667, 0.1667, 0.3662], ["N", 0.3333, 0.5, 0.3662], ["N", 0.5, 0.8333, 0.3662], ["N", 0.5, 0.3333, 0.3662], ["N", 0.6667, 0.6667, 0.3662], ["N", 0.8333, 1.0, 0.3662], ["N", 0.6667, 0.1667, 0.3662], ["N", 0.8333, 0.5, 0.3662], ["N", 0.0, 0.8333, 0.3662], ["N", 1.0, 0.3333, 0.3662], ["H", 0.3333, 1.0, 0.3443], ["H", 0.1667, 0.1667, 0.3443], ["H", 0.3333, 0.5, 0.3443], ["H", 0.5, 0.8333, 0.3443], ["H", 0.6667, 0.6667, 0.3443], ["H", 0.6667, 0.1667, 0.3443], ["H", 0.8333, 0.5, 0.3443], ["H", 0.0, 0.8333, 0.3443], ["H", 1.0, 0.3333, 0.3443], ["Ga", 0.0029, 0.5028, 0.0006], ["Ga", 0.1701, 0.836, 0.0023], ["Ga", 0.0004, 0.0036, 0.0006], ["Ga", 0.167, 0.332, 0.9978], ["Ga", 0.3331, 0.6616, 0.001], ["Ga", 0.3296, 0.1662, 0.0009], ["Ga", 0.4977, 0.4988, 0.0006], ["Ga", 0.665, 0.83, 0.0025], ["Ga", 0.5018, 0.0045, 0.9996], ["Ga", 0.6705, 0.3359, 0.9989], ["Ga", 0.8329, 0.666, 0.0012], ["Ga", 0.829, 0.1655, 0.0004], ["N", 0.1682, 0.667, 0.0146], ["N", 0.3364, 0.0026, 0.0147], ["N", 0.1649, 0.1681, 0.0145], ["N", 0.3318, 0.4959, 0.0145], ["N", 0.4986, 0.8347, 0.0128], ["N", 0.5022, 0.3333, 0.0123], ["N", 0.6654, 0.6637, 0.0147], ["N", 0.8311, 0.9998, 0.0144], ["N", 0.666, 0.1696, 0.0139], ["N", 0.8349, 0.5002, 0.0139], ["N", 0.9999, 0.8345, 0.0131], ["N", 0.9992, 0.3328, 0.012], ["Ga", 0.1669, 0.6665, 0.0563], ["Ga", 0.3343, 0.0008, 0.0563], ["Ga", 0.1665, 0.1674, 0.056], ["Ga", 0.3327, 0.4987, 0.056], ["Ga", 0.4993, 0.8338, 0.0557], ["Ga", 0.5008, 0.3333, 0.0553], ["Ga", 0.6663, 0.6659, 0.0565], ["Ga", 0.8335, 0.0004, 0.0562], ["Ga", 0.6665, 0.1671, 0.0559], ["Ga", 0.8334, 0.4995, 0.0559], ["Ga", 1.0, 0.8338, 0.0559], ["Ga", 0.0006, 0.3332, 0.0551], ["N", 0.0, 0.5, 0.0696], ["N", 0.1667, 0.8333, 0.0696], ["N", 0.0, 0.0, 0.0696], ["N", 0.1667, 0.3333, 0.0696], ["N", 0.3333, 0.6667, 0.0696], ["N", 0.3333, 0.1667, 0.0696], ["N", 0.5, 0.5, 0.0696], ["N", 0.6667, 0.8333, 0.0696], ["N", 0.5, 0.0, 0.0696], ["N", 0.6667, 0.3333, 0.0696], ["N", 0.8333, 0.6667, 0.0696], ["N", 0.8333, 0.1667, 0.0696], ["Ga", 0.0, 0.5, 0.1117], ["Ga", 0.1667, 0.8333, 0.1117], ["Ga", 0.0, 0.0, 0.1117], ["Ga", 0.1667, 0.3333, 0.1117], ["Ga", 0.3333, 0.6667, 0.1117], ["Ga", 0.3333, 0.1667, 0.1117], ["Ga", 0.5, 0.5, 0.1117], ["Ga", 0.6667, 0.8333, 0.1117], ["Ga", 0.5, 0.0, 0.1117], ["Ga", 0.6667, 0.3333, 0.1117], ["Ga", 0.8333, 0.6667, 0.1117], ["Ga", 0.8333, 0.1667, 0.1117], ["N", 0.1667, 0.6667, 0.1255], ["N", 0.3333, 1.0, 0.1255], ["N", 0.1667, 0.1667, 0.1255], ["N", 0.3333, 0.5, 0.1255], ["N", 0.5, 0.8333, 0.1255], ["N", 0.5, 0.3333, 0.1255], ["N", 0.6667, 0.6667, 0.1255], ["N", 0.8333, 1.0, 0.1255], ["N", 0.6667, 0.1667, 0.1255], ["N", 0.8333, 0.5, 0.1255], ["N", 0.0, 0.8333, 0.1255], ["N", 1.0, 0.3333, 0.1255], ["Ga", 0.1667, 0.6667, 0.1676], ["Ga", 0.3333, 1.0, 0.1676], ["Ga", 0.1667, 0.1667, 0.1676], ["Ga", 0.3333, 0.5, 0.1676], ["Ga", 0.5, 0.8333, 0.1676], ["Ga", 0.5, 0.3333, 0.1676], ["Ga", 0.6667, 0.6667, 0.1676], ["Ga", 0.8333, 1.0, 0.1676], ["Ga", 0.6667, 0.1667, 0.1676], ["Ga", 0.8333, 0.5, 0.1676], ["Ga", 0.0, 0.8333, 0.1676], ["Ga", 1.0, 0.3333, 0.1676], ["N", 0.0, 0.5, 0.1813], ["N", 0.1667, 0.8333, 0.1813], ["N", 0.0, 0.0, 0.1813], ["N", 0.1667, 0.3333, 0.1813], ["N", 0.3333, 0.6667, 0.1813], ["N", 0.3333, 0.1667, 0.1813], ["N", 0.5, 0.5, 0.1813], ["N", 0.6667, 0.8333, 0.1813], ["N", 0.5, 0.0, 0.1813], ["N", 0.6667, 0.3333, 0.1813], ["N", 0.8333, 0.6667, 0.1813], ["N", 0.8333, 0.1667, 0.1813], ["Ga", 0.0, 0.5, 0.2234], ["Ga", 0.1667, 0.8333, 0.2234], ["Ga", 0.0, 0.0, 0.2234], ["Ga", 0.1667, 0.3333, 0.2234], ["Ga", 0.3333, 0.6667, 0.2234], ["Ga", 0.3333, 0.1667, 0.2234], ["Ga", 0.5, 0.5, 0.2234], ["Ga", 0.6667, 0.8333, 0.2234], ["Ga", 0.5, 0.0, 0.2234], ["Ga", 0.6667, 0.3333, 0.2234], ["Ga", 0.8333, 0.6667, 0.2234], ["Ga", 0.8333, 0.1667, 0.2234], ["N", 0.1667, 0.6667, 0.2372], ["N", 0.3333, 1.0, 0.2372], ["N", 0.1667, 0.1667, 0.2372], ["N", 0.3333, 0.5, 0.2372], ["N", 0.5, 0.8333, 0.2372], ["N", 0.5, 0.3333, 0.2372], ["N", 0.6667, 0.6667, 0.2372], ["N", 0.8333, 1.0, 0.2372], ["N", 0.6667, 0.1667, 0.2372], ["N", 0.8333, 0.5, 0.2372], ["N", 0.0, 0.8333, 0.2372], ["N", 1.0, 0.3333, 0.2372], ["H", 0.3333, 1.0, 0.2591], ["H", 0.1667, 0.1667, 0.2591], ["H", 0.3333, 0.5, 0.2591], ["H", 0.5, 0.8333, 0.2591], ["H", 0.6667, 0.6667, 0.2591], ["H", 0.6667, 0.1667, 0.2591], ["H", 0.8333, 0.5, 0.2591], ["H", 0.0, 0.8333, 0.2591], ["H", 1.0, 0.3333, 0.2591], ["O", 0.9124, 0.5852, 0.9068], ["Ga", 0.1336, 0.13, 0.6574], ["O", 0.806, 0.2491, 0.9085], ["O", 0.3673, 0.3613, 0.7078], ["O", 0.684, 0.6606, 0.8011], ["O", 0.3261, 0.3389, 0.9125], ["Ga", 0.8586, 0.6083, 0.7151], ["Ga", 0.816, 0.9884, 0.9483], ["Ga", 0.8434, 0.3042, 0.7322], ["O", 0.0148, 0.5413, 0.9605], ["Ga", 0.2997, 0.539, 0.7096], ["Ga", 0.8581, 0.7676, 0.8238], ["Tm", 0.5354, 0.6118, 0.8719], ["O", 0.6701, 0.348, 0.6427], ["O", 0.6352, 0.8998, 0.806], ["Ga", 0.1859, 0.6601, 0.6601], ["Ga", 0.1907, 0.6796, 0.9472], ["Ga", 0.6664, 0.1804, 0.9377], ["O", 0.4476, 0.3827, 0.812], ["Ga", 0.4875, 0.057, 0.7227], ["Ga", 0.338, 0.9877, 0.8213], ["Ga", 0.2078, 0.791, 0.7222], ["Ga", 0.6563, 0.9154, 0.8445], ["O", 0.1404, 0.374, 0.6971], ["O", 0.6781, 0.1623, 0.7491], ["Tm", 0.6424, 0.8571, 0.7187], ["Ga", 0.3339, 0.4763, 0.9392], ["O", 0.341, 0.6598, 0.6416], ["O", 0.3084, 0.6252, 0.9619], ["O", 0.7472, 0.8146, 0.8556], ["O", 0.5595, 0.7446, 0.7592], ["O", 0.185, 0.6453, 0.8618], ["O", 0.6874, 0.5165, 0.6967], ["O", 0.3001, 0.9598, 0.8593], ["Tm", 0.4323, 0.8237, 0.7829], ["O", 0.8655, 0.2952, 0.6937], ["O", 0.2906, 0.2103, 0.8607], ["Ga", 0.0987, 0.7546, 0.7823], ["O", 0.2852, 0.1184, 0.6429], ["Ga", 0.3364, 0.0083, 0.9451], ["O", 0.6793, 0.819, 0.9624], ["O", 0.1339, 0.2864, 0.643], ["O", 0.2532, 0.7683, 0.9129], ["O", 0.5607, 0.4488, 0.7539], ["Ga", 0.8532, 0.5159, 0.9423], ["Ga", 0.2703, 0.239, 0.8216], ["O", 0.8247, 0.9649, 0.7505], ["Tm", 0.1229, 0.8186, 0.8849], ["Ga", 0.5836, 0.3659, 0.8302], ["O", 0.3917, 0.8783, 0.7418], ["Tm", 0.4573, 0.533, 0.7777], ["O", 0.0634, 0.4859, 0.8074], ["Ga", 0.2561, 0.0821, 0.7634], ["O", 0.1893, 0.8147, 0.6429], ["O", 0.5624, 0.2292, 0.7001], ["Tm", 0.9673, 0.1401, 0.7831], ["O", 0.6495, 0.4987, 0.8592], ["O", 0.4199, 0.1616, 0.7455], ["O", 0.7122, 0.3618, 0.803], ["O", 0.0935, 0.0907, 0.6947], ["O", 0.2814, 0.496, 0.7487], ["Ga", 0.3912, 0.1301, 0.8797], ["Ga", 0.8752, 0.1454, 0.8916], ["O", 0.9357, 0.6741, 0.8019], ["O", 0.4948, 0.7855, 0.8638], ["O", 0.3092, 0.4801, 0.8553], ["O", 0.2491, 0.8115, 0.806], ["O", 0.0399, 0.4957, 0.645], ["Ga", 0.3333, 0.7026, 0.8865], ["O", 0.9859, 0.021, 0.9613], ["O", 0.3097, 0.9602, 0.6984], ["O", 0.7115, 0.3465, 0.9583], ["Ga", 0.2232, 0.5616, 0.8318], ["Tm", 0.6711, 0.1726, 0.6699], ["O", 0.506, 0.0384, 0.9589], ["Tm", 0.1525, 0.134, 0.9293], ["O", 0.8341, 0.7133, 0.7446], ["Ga", 0.7309, 0.8357, 0.7814], ["O", 0.6581, 0.8149, 0.6423], ["Ga", 0.185, 0.2512, 0.717], ["O", 0.5383, 0.2052, 0.8504], ["Ga", 0.4955, 0.6618, 0.6579], ["Ga", 0.6613, 0.1727, 0.7876], ["O", 0.4895, 0.0252, 0.6424], ["Ga", 0.826, 0.8317, 0.658], ["Ga", 0.8841, 0.3746, 0.8196], ["O", 0.5136, 0.5123, 0.6432], ["O", 0.0297, 0.7512, 0.7043], ["Ga", 0.6655, 0.4958, 0.6587], ["O", 0.4992, 0.5182, 0.9604], ["O", 0.8152, 0.6673, 0.643], ["O", 0.1352, 0.2686, 0.8099], ["O", 0.0599, 0.2142, 0.8933], ["O", 0.6034, 0.0048, 0.7], ["O", 0.2988, 0.1363, 0.9625], ["O", 0.8345, 0.3909, 0.8569], ["Ga", 0.236, 0.3277, 0.8786], ["O", 0.7436, 0.0917, 0.8616], ["O", 0.203, 0.8405, 0.963], ["Ga", 0.6625, 0.659, 0.9452], ["O", 0.5508, 0.1703, 0.9043], ["O", 0.8062, 0.6383, 0.9613], ["O", 0.4974, 0.0366, 0.801], ["O", 0.1396, 0.8949, 0.7546], ["O", 0.3975, 0.6044, 0.9081], ["O", 0.9058, 0.9293, 0.8033], ["Ga", 0.0047, 0.328, 0.6664], ["Ga", 0.1275, 0.4884, 0.7675], ["O", 0.8072, 0.8499, 0.6953], ["O", 0.2711, 0.033, 0.9109], ["Tm", 0.9768, 0.9146, 0.727], ["O", 0.2604, 0.0839, 0.8035], ["O", 0.4796, 0.6627, 0.6964], ["O", 0.7838, 0.1267, 0.9612], ["O", 0.8473, 0.1906, 0.6434], ["O", 0.9875, 0.3149, 0.755], ["O", 0.9807, 0.9754, 0.6402], ["O", 0.3421, 0.6159, 0.8016], ["O", 0.2223, 0.6553, 0.6979], ["O", 0.0164, 0.9197, 0.9032], ["O", 0.9289, 0.7294, 0.8581], ["Tm", 0.7596, 0.5433, 0.7729], ["Ga", 0.8407, 0.8402, 0.8908], ["O", 0.8237, 0.1992, 0.8054], ["Ga", 0.6853, 0.2193, 0.8745], ["O", 0.1315, 0.1427, 0.751], ["Ga", 0.8281, 0.5469, 0.8716], ["Ga", 0.5112, 0.3384, 0.7215], ["O", 0.1337, 0.6508, 0.7556], ["O", 0.8434, 0.4676, 0.7398], ["Ga", 0.3241, 0.9858, 0.6604], ["O", 0.7988, 0.9728, 0.9094], ["O", 0.692, 0.6765, 0.9069], ["O", 0.1834, 0.3279, 0.9587]]}, "structure_after_r2scan": {"lattice_angstrom": [[9.567, 5.524, 0.0], [-9.567, 5.524, 0.0], [0.0, 0.0, 46.496]], "sites_fractional": [["Ga", 0.0023, 0.4961, 0.6049], ["Ga", 0.1675, 0.8292, 0.603], ["Ga", 0.9964, 0.9953, 0.6008], ["Ga", 0.1626, 0.328, 0.6038], ["Ga", 0.3334, 0.6645, 0.6019], ["Ga", 0.3291, 0.1606, 0.6032], ["Ga", 0.4997, 0.4978, 0.603], ["Ga", 0.6645, 0.8317, 0.602], ["Ga", 0.4987, 0.0016, 0.6036], ["Ga", 0.667, 0.3323, 0.6035], ["Ga", 0.8329, 0.6655, 0.6031], ["Ga", 0.8363, 0.1688, 0.6047], ["N", 0.1657, 0.6625, 0.5895], ["N", 0.3308, 0.9968, 0.5889], ["N", 0.1647, 0.1635, 0.5891], ["N", 0.3315, 0.4951, 0.59], ["N", 0.499, 0.8342, 0.5896], ["N", 0.4967, 0.3293, 0.5902], ["N", 0.6659, 0.6646, 0.5887], ["N", 0.8306, 0.9995, 0.5894], ["N", 0.6679, 0.1664, 0.5899], ["N", 0.837, 0.5001, 0.5905], ["N", 0.0008, 0.8292, 0.5894], ["N", 0.001, 0.333, 0.5893], ["Ga", 0.1658, 0.6657, 0.5476], ["Ga", 0.3331, 0.9997, 0.5475], ["Ga", 0.167, 0.167, 0.5474], ["Ga", 0.3328, 0.4987, 0.5478], ["Ga", 0.5, 0.8341, 0.5476], ["Ga", 0.4995, 0.3326, 0.5479], ["Ga", 0.6667, 0.6664, 0.5473], ["Ga", 0.8326, 0.0007, 0.5475], ["Ga", 0.6672, 0.1667, 0.5481], ["Ga", 0.8345, 0.5001, 0.5482], ["Ga", 0.0003, 0.8323, 0.5475], ["Ga", 0.0001, 0.3335, 0.5478], ["N", 0.0, 0.5, 0.5338], ["N", 0.1667, 0.8333, 0.5338], ["N", 0.0, 0.0, 0.5338], ["N", 0.1667, 0.3333, 0.5338], ["N", 0.3333, 0.6667, 0.5338], ["N", 0.3333, 0.1667, 0.5338], ["N", 0.5, 0.5, 0.5338], ["N", 0.6667, 0.8333, 0.5338], ["N", 0.5, 0.0, 0.5338], ["N", 0.6667, 0.3333, 0.5338], ["N", 0.8333, 0.6667, 0.5338], ["N", 0.8333, 0.1667, 0.5338], ["Ga", 0.0, 0.5, 0.4917], ["Ga", 0.1667, 0.8333, 0.4917], ["Ga", 0.0, 0.0, 0.4917], ["Ga", 0.1667, 0.3333, 0.4917], ["Ga", 0.3333, 0.6667, 0.4917], ["Ga", 0.3333, 0.1667, 0.4917], ["Ga", 0.5, 0.5, 0.4917], ["Ga", 0.6667, 0.8333, 0.4917], ["Ga", 0.5, 0.0, 0.4917], ["Ga", 0.6667, 0.3333, 0.4917], ["Ga", 0.8333, 0.6667, 0.4917], ["Ga", 0.8333, 0.1667, 0.4917], ["N", 0.1667, 0.6667, 0.478], ["N", 0.3333, 1.0, 0.478], ["N", 0.1667, 0.1667, 0.478], ["N", 0.3333, 0.5, 0.478], ["N", 0.5, 0.8333, 0.478], ["N", 0.5, 0.3333, 0.478], ["N", 0.6667, 0.6667, 0.478], ["N", 0.8333, 1.0, 0.478], ["N", 0.6667, 0.1667, 0.478], ["N", 0.8333, 0.5, 0.478], ["N", 0.0, 0.8333, 0.478], ["N", 1.0, 0.3333, 0.478], ["Ga", 0.1667, 0.6667, 0.4359], ["Ga", 0.3333, 1.0, 0.4359], ["Ga", 0.1667, 0.1667, 0.4359], ["Ga", 0.3333, 0.5, 0.4359], ["Ga", 0.5, 0.8333, 0.4359], ["Ga", 0.5, 0.3333, 0.4359], ["Ga", 0.6667, 0.6667, 0.4359], ["Ga", 0.8333, 1.0, 0.4359], ["Ga", 0.6667, 0.1667, 0.4359], ["Ga", 0.8333, 0.5, 0.4359], ["Ga", 0.0, 0.8333, 0.4359], ["Ga", 1.0, 0.3333, 0.4359], ["N", 0.0, 0.5, 0.4221], ["N", 0.1667, 0.8333, 0.4221], ["N", 0.0, 0.0, 0.4221], ["N", 0.1667, 0.3333, 0.4221], ["N", 0.3333, 0.6667, 0.4221], ["N", 0.3333, 0.1667, 0.4221], ["N", 0.5, 0.5, 0.4221], ["N", 0.6667, 0.8333, 0.4221], ["N", 0.5, 0.0, 0.4221], ["N", 0.6667, 0.3333, 0.4221], ["N", 0.8333, 0.6667, 0.4221], ["N", 0.8333, 0.1667, 0.4221], ["Ga", 0.0, 0.5, 0.38], ["Ga", 0.1667, 0.8333, 0.38], ["Ga", 0.0, 0.0, 0.38], ["Ga", 0.1667, 0.3333, 0.38], ["Ga", 0.3333, 0.6667, 0.38], ["Ga", 0.3333, 0.1667, 0.38], ["Ga", 0.5, 0.5, 0.38], ["Ga", 0.6667, 0.8333, 0.38], ["Ga", 0.5, 0.0, 0.38], ["Ga", 0.6667, 0.3333, 0.38], ["Ga", 0.8333, 0.6667, 0.38], ["Ga", 0.8333, 0.1667, 0.38], ["N", 0.1667, 0.6667, 0.3662], ["N", 0.3333, 1.0, 0.3662], ["N", 0.1667, 0.1667, 0.3662], ["N", 0.3333, 0.5, 0.3662], ["N", 0.5, 0.8333, 0.3662], ["N", 0.5, 0.3333, 0.3662], ["N", 0.6667, 0.6667, 0.3662], ["N", 0.8333, 1.0, 0.3662], ["N", 0.6667, 0.1667, 0.3662], ["N", 0.8333, 0.5, 0.3662], ["N", 0.0, 0.8333, 0.3662], ["N", 1.0, 0.3333, 0.3662], ["H", 0.3333, 1.0, 0.3443], ["H", 0.1667, 0.1667, 0.3443], ["H", 0.3333, 0.5, 0.3443], ["H", 0.5, 0.8333, 0.3443], ["H", 0.6667, 0.6667, 0.3443], ["H", 0.6667, 0.1667, 0.3443], ["H", 0.8333, 0.5, 0.3443], ["H", 0.0, 0.8333, 0.3443], ["H", 1.0, 0.3333, 0.3443], ["Ga", 0.0036, 0.5053, 0.0003], ["Ga", 0.1712, 0.8387, 0.0024], ["Ga", 0.0013, 0.0065, 0.0004], ["Ga", 0.1686, 0.3346, 0.9978], ["Ga", 0.3332, 0.6635, 0.001], ["Ga", 0.3303, 0.1681, 0.0007], ["Ga", 0.499, 0.5018, 0.0003], ["Ga", 0.6662, 0.8332, 0.0023], ["Ga", 0.5023, 0.0069, 0.9993], ["Ga", 0.6713, 0.3385, 0.9989], ["Ga", 0.8335, 0.6684, 0.001], ["Ga", 0.8299, 0.1683, 0.0003], ["N", 0.1687, 0.669, 0.0148], ["N", 0.3377, 0.0049, 0.0149], ["N", 0.1659, 0.1701, 0.0147], ["N", 0.3334, 0.4986, 0.0146], ["N", 0.4992, 0.8368, 0.0128], ["N", 0.5028, 0.3359, 0.0124], ["N", 0.6665, 0.6666, 0.0147], ["N", 0.8321, 0.0025, 0.0145], ["N", 0.6664, 0.1717, 0.014], ["N", 0.8359, 0.5028, 0.014], ["N", 0.0007, 0.837, 0.0132], ["N", 0.0003, 0.3355, 0.0122], ["Ga", 0.1668, 0.6666, 0.0563], ["Ga", 0.3346, 0.0011, 0.0562], ["Ga", 0.1666, 0.1676, 0.0559], ["Ga", 0.3329, 0.499, 0.0559], ["Ga", 0.4994, 0.8341, 0.0555], ["Ga", 0.5007, 0.3336, 0.0551], ["Ga", 0.6663, 0.6661, 0.0563], ["Ga", 0.8336, 0.0007, 0.0561], ["Ga", 0.6664, 0.1674, 0.0557], ["Ga", 0.8335, 0.4998, 0.0558], ["Ga", 1.0, 0.8341, 0.0557], ["Ga", 0.0007, 0.3335, 0.055], ["N", 0.0, 0.5, 0.0696], ["N", 0.1667, 0.8333, 0.0696], ["N", 0.0, 0.0, 0.0696], ["N", 0.1667, 0.3333, 0.0696], ["N", 0.3333, 0.6667, 0.0696], ["N", 0.3333, 0.1667, 0.0696], ["N", 0.5, 0.5, 0.0696], ["N", 0.6667, 0.8333, 0.0696], ["N", 0.5, 0.0, 0.0696], ["N", 0.6667, 0.3333, 0.0696], ["N", 0.8333, 0.6667, 0.0696], ["N", 0.8333, 0.1667, 0.0696], ["Ga", 0.0, 0.5, 0.1117], ["Ga", 0.1667, 0.8333, 0.1117], ["Ga", 0.0, 0.0, 0.1117], ["Ga", 0.1667, 0.3333, 0.1117], ["Ga", 0.3333, 0.6667, 0.1117], ["Ga", 0.3333, 0.1667, 0.1117], ["Ga", 0.5, 0.5, 0.1117], ["Ga", 0.6667, 0.8333, 0.1117], ["Ga", 0.5, 0.0, 0.1117], ["Ga", 0.6667, 0.3333, 0.1117], ["Ga", 0.8333, 0.6667, 0.1117], ["Ga", 0.8333, 0.1667, 0.1117], ["N", 0.1667, 0.6667, 0.1255], ["N", 0.3333, 1.0, 0.1255], ["N", 0.1667, 0.1667, 0.1255], ["N", 0.3333, 0.5, 0.1255], ["N", 0.5, 0.8333, 0.1255], ["N", 0.5, 0.3333, 0.1255], ["N", 0.6667, 0.6667, 0.1255], ["N", 0.8333, 1.0, 0.1255], ["N", 0.6667, 0.1667, 0.1255], ["N", 0.8333, 0.5, 0.1255], ["N", 0.0, 0.8333, 0.1255], ["N", 1.0, 0.3333, 0.1255], ["Ga", 0.1667, 0.6667, 0.1676], ["Ga", 0.3333, 1.0, 0.1676], ["Ga", 0.1667, 0.1667, 0.1676], ["Ga", 0.3333, 0.5, 0.1676], ["Ga", 0.5, 0.8333, 0.1676], ["Ga", 0.5, 0.3333, 0.1676], ["Ga", 0.6667, 0.6667, 0.1676], ["Ga", 0.8333, 1.0, 0.1676], ["Ga", 0.6667, 0.1667, 0.1676], ["Ga", 0.8333, 0.5, 0.1676], ["Ga", 0.0, 0.8333, 0.1676], ["Ga", 1.0, 0.3333, 0.1676], ["N", 0.0, 0.5, 0.1813], ["N", 0.1667, 0.8333, 0.1813], ["N", 0.0, 0.0, 0.1813], ["N", 0.1667, 0.3333, 0.1813], ["N", 0.3333, 0.6667, 0.1813], ["N", 0.3333, 0.1667, 0.1813], ["N", 0.5, 0.5, 0.1813], ["N", 0.6667, 0.8333, 0.1813], ["N", 0.5, 0.0, 0.1813], ["N", 0.6667, 0.3333, 0.1813], ["N", 0.8333, 0.6667, 0.1813], ["N", 0.8333, 0.1667, 0.1813], ["Ga", 0.0, 0.5, 0.2234], ["Ga", 0.1667, 0.8333, 0.2234], ["Ga", 0.0, 0.0, 0.2234], ["Ga", 0.1667, 0.3333, 0.2234], ["Ga", 0.3333, 0.6667, 0.2234], ["Ga", 0.3333, 0.1667, 0.2234], ["Ga", 0.5, 0.5, 0.2234], ["Ga", 0.6667, 0.8333, 0.2234], ["Ga", 0.5, 0.0, 0.2234], ["Ga", 0.6667, 0.3333, 0.2234], ["Ga", 0.8333, 0.6667, 0.2234], ["Ga", 0.8333, 0.1667, 0.2234], ["N", 0.1667, 0.6667, 0.2372], ["N", 0.3333, 1.0, 0.2372], ["N", 0.1667, 0.1667, 0.2372], ["N", 0.3333, 0.5, 0.2372], ["N", 0.5, 0.8333, 0.2372], ["N", 0.5, 0.3333, 0.2372], ["N", 0.6667, 0.6667, 0.2372], ["N", 0.8333, 1.0, 0.2372], ["N", 0.6667, 0.1667, 0.2372], ["N", 0.8333, 0.5, 0.2372], ["N", 0.0, 0.8333, 0.2372], ["N", 1.0, 0.3333, 0.2372], ["H", 0.3333, 1.0, 0.2591], ["H", 0.1667, 0.1667, 0.2591], ["H", 0.3333, 0.5, 0.2591], ["H", 0.5, 0.8333, 0.2591], ["H", 0.6667, 0.6667, 0.2591], ["H", 0.6667, 0.1667, 0.2591], ["H", 0.8333, 0.5, 0.2591], ["H", 0.0, 0.8333, 0.2591], ["H", 1.0, 0.3333, 0.2591], ["O", 0.9121, 0.5926, 0.9069], ["Ga", 0.1347, 0.1338, 0.6575], ["O", 0.8091, 0.2604, 0.9092], ["O", 0.3663, 0.376, 0.7079], ["O", 0.6825, 0.6714, 0.8013], ["O", 0.3288, 0.3466, 0.9128], ["Ga", 0.861, 0.6165, 0.7151], ["Ga", 0.8175, 0.9953, 0.948], ["Ga", 0.8425, 0.3124, 0.7326], ["O", 0.0142, 0.5459, 0.9604], ["Ga", 0.3041, 0.5403, 0.7099], ["Ga", 0.8571, 0.7776, 0.8239], ["Tm", 0.5369, 0.6232, 0.8717], ["O", 0.6711, 0.3534, 0.6424], ["O", 0.6354, 0.913, 0.8066], ["Ga", 0.1892, 0.664, 0.6606], ["Ga", 0.1903, 0.6833, 0.947], ["Ga", 0.6671, 0.1864, 0.9378], ["O", 0.4478, 0.3929, 0.8128], ["Ga", 0.4857, 0.0675, 0.7228], ["Ga", 0.3352, 0.9972, 0.8213], ["Ga", 0.2097, 0.7969, 0.7219], ["Ga", 0.6574, 0.928, 0.845], ["O", 0.1388, 0.3788, 0.697], ["O", 0.6756, 0.1719, 0.7493], ["Tm", 0.641, 0.8656, 0.7193], ["Ga", 0.3359, 0.4825, 0.9392], ["O", 0.3432, 0.6624, 0.6417], ["O", 0.306, 0.6274, 0.9621], ["O", 0.7476, 0.826, 0.8557], ["O", 0.5583, 0.7556, 0.76], ["O", 0.1847, 0.6568, 0.8625], ["O", 0.6889, 0.5258, 0.6968], ["O", 0.301, 0.9711, 0.8593], ["Tm", 0.4314, 0.8351, 0.7835], ["O", 0.8654, 0.3041, 0.6939], ["O", 0.2919, 0.2208, 0.8614], ["Ga", 0.0967, 0.7648, 0.7824], ["O", 0.2848, 0.1208, 0.6426], ["Ga", 0.3371, 0.0106, 0.9447], ["O", 0.6827, 0.8255, 0.9625], ["O", 0.1332, 0.2887, 0.6428], ["O", 0.2556, 0.7769, 0.9135], ["O", 0.5581, 0.4609, 0.7538], ["Ga", 0.8529, 0.5201, 0.9421], ["Ga", 0.2703, 0.2495, 0.8223], ["O", 0.8254, 0.9738, 0.7508], ["Tm", 0.126, 0.8289, 0.885], ["Ga", 0.5847, 0.3765, 0.8306], ["O", 0.3912, 0.8893, 0.742], ["Tm", 0.4567, 0.5446, 0.7788], ["O", 0.0633, 0.4967, 0.8072], ["Ga", 0.2554, 0.0922, 0.7637], ["O", 0.1934, 0.8179, 0.6427], ["O", 0.5582, 0.2392, 0.6993], ["Tm", 0.9671, 0.1498, 0.7835], ["O", 0.6535, 0.5122, 0.859], ["O", 0.4173, 0.1731, 0.745], ["O", 0.7118, 0.3716, 0.8034], ["O", 0.0987, 0.0964, 0.6948], ["O", 0.2815, 0.5084, 0.7494], ["Ga", 0.3936, 0.1403, 0.8799], ["Ga", 0.8778, 0.1569, 0.8918], ["O", 0.9342, 0.6836, 0.8022], ["O", 0.4972, 0.7983, 0.8648], ["O", 0.3086, 0.4932, 0.8564], ["O", 0.2463, 0.821, 0.8061], ["O", 0.0433, 0.5005, 0.6448], ["Ga", 0.3345, 0.7102, 0.8869], ["O", 0.9868, 0.0277, 0.9614], ["O", 0.3104, 0.9666, 0.6982], ["O", 0.7119, 0.3515, 0.9586], ["Ga", 0.2207, 0.5725, 0.8322], ["Tm", 0.6707, 0.1805, 0.6705], ["O", 0.5068, 0.0429, 0.9591], ["Tm", 0.1536, 0.1389, 0.9288], ["O", 0.8354, 0.7212, 0.7441], ["Ga", 0.7297, 0.8476, 0.7821], ["O", 0.6594, 0.8164, 0.6421], ["Ga", 0.1845, 0.2572, 0.7169], ["O", 0.5414, 0.2182, 0.8513], ["Ga", 0.4974, 0.6648, 0.6582], ["Ga", 0.6604, 0.1822, 0.7878], ["O", 0.4911, 0.0314, 0.6421], ["Ga", 0.8273, 0.8355, 0.6585], ["Ga", 0.8842, 0.385, 0.8196], ["O", 0.5147, 0.5151, 0.6433], ["O", 0.0321, 0.7583, 0.704], ["Ga", 0.6674, 0.5003, 0.659], ["O", 0.5017, 0.5256, 0.9604], ["O", 0.8166, 0.6715, 0.6431], ["O", 0.133, 0.2768, 0.8112], ["O", 0.0622, 0.2263, 0.8938], ["O", 0.6006, 0.0127, 0.7002], ["O", 0.2981, 0.137, 0.9626], ["O", 0.8379, 0.4027, 0.8572], ["Ga", 0.2382, 0.339, 0.879], ["O", 0.7456, 0.1043, 0.8621], ["O", 0.2051, 0.844, 0.9635], ["Ga", 0.6645, 0.6659, 0.9448], ["O", 0.5524, 0.1775, 0.9049], ["O", 0.8061, 0.6423, 0.9613], ["O", 0.495, 0.0482, 0.8011], ["O", 0.1379, 0.9059, 0.7551], ["O", 0.4002, 0.614, 0.9088], ["O", 0.9052, 0.9399, 0.8038], ["Ga", 0.004, 0.3328, 0.6667], ["Ga", 0.1248, 0.4988, 0.7671], ["O", 0.8082, 0.8619, 0.6952], ["O", 0.2731, 0.0391, 0.9109], ["Tm", 0.9769, 0.9238, 0.7275], ["O", 0.2591, 0.0952, 0.8038], ["O", 0.4829, 0.6704, 0.6965], ["O", 0.7847, 0.1324, 0.9614], ["O", 0.8474, 0.198, 0.6433], ["O", 0.9871, 0.3239, 0.7551], ["O", 0.9813, 0.9787, 0.6404], ["O", 0.3453, 0.6293, 0.8032], ["O", 0.2275, 0.6614, 0.6982], ["O", 0.0175, 0.9304, 0.9036], ["O", 0.9303, 0.7426, 0.8586], ["Tm", 0.7582, 0.5527, 0.7729], ["Ga", 0.8426, 0.85, 0.8905], ["O", 0.8236, 0.2099, 0.8054], ["Ga", 0.6888, 0.2324, 0.8751], ["O", 0.1312, 0.1535, 0.7513], ["Ga", 0.8312, 0.5589, 0.8714], ["Ga", 0.5104, 0.3499, 0.7215], ["O", 0.132, 0.6616, 0.7555], ["O", 0.8422, 0.4754, 0.74], ["Ga", 0.3257, 0.9902, 0.6604], ["O", 0.7999, 0.983, 0.9093], ["O", 0.6936, 0.686, 0.9068], ["O", 0.1871, 0.3328, 0.959]]}, "definitions": "The barrier for holes is the channel's valence edge less the insulator's, and that for electrons is the insulator's conduction edge less the channel's. By our own rule, the glass's valence edge passes over one filled level for every 20 anions, which in oxides usually puts it 0.2 to 0.7 eV under the highest, and with nitrogen can put it further. Its conduction edge passes over up to as many empty levels that are spread over fewer than ten atoms.", "run_times": ["r²SCAN and HSE06 on the channel's crystal in our DFT code (4 atoms): 11 s on 16 vCPUs (Intel Xeon).", "melt, quench and vibrations of the glass with PET-MAD, 6 runs (115 atoms): 1,318 to 2,578 s each on 4 vCPUs (AMD EPYC, Intel Xeon).", "r²SCAN relaxation of the glass in our DFT code, 6 runs (115 atoms): 216 to 492 s each on 16 vCPUs (Intel Xeon).", "levels of the glass in our DFT code, once with HSE06 and twice with dielectric-dependent PBE0, 6 runs (115 atoms): 475 to 921 s each on 16 vCPUs (Intel Xeon).", "melt and quench of the insulator on the channel with PET-MAD, 10 runs (302 atoms): 955 to 1,987 s each on 16 vCPUs (AMD EPYC, Intel Xeon).", "r²SCAN relaxation of the stack in our DFT code, 10 runs (392 atoms): 526 to 2,134 s each on 16 vCPUs (Intel Xeon)."]}